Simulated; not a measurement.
{"formula": "CsGdMnS3", "space_group": "Cmcm", "property": "orbital make-up of the electronic states", "method": {"name": "r²SCAN+rVV10, with Löwdin's projections of the states", "program": "our DFT code", "known_error": "In our tests on 61 crystals, our DFT code and VASP agreed within 0.05 eV on a centre and 1 point on a share nine times in ten, but another choice of orbitals often changes a share by 10 to 60% of itself, and typically moves a centre by 0.1 eV, or by 0.3 for an early metal's d and 0.7 for a metal's p."}, "notes": ["Our DFT code projects the states on free atoms' orbitals, made orthogonal by Löwdin's method, and our own script averages over energy, so counts and shares are approximate.", "A shell's centre is the mean energy of the middle 80% of its filled states, over all its element's atoms, and its marks are the means around their 10% and 90% points. Its count includes its share of the bonds, so a formally empty shell has one too.", "r²SCAN puts Gd's filled 4f states about 3 eV too high, and its empty ones too low.", "Energies are from the valence-band top, and states are counted down to −12 eV, or −17 for Cs 5p, Gd 5d and S 3p. A shell may have gaps between its marks, so its centre is a mean and needn't be a level. Weight in a distant band can pull a mark far out, and the centre too.", "The shares of the highest filled and the lowest empty state are means over any states that are degenerate with them. Those within 0.3 eV can differ, since a flatter band nearby can outweigh that state.", "The rest of the states lies in shells that aren't named, such as most elements' outer s, or in no orbital, as between the atoms. Most metals' empty p shells aren't projected on, so their neighbours' counts and shares take in part of that weight.", "The empty d shell of Cs isn't projected on, so the other atoms' shares take in part of that weight.", "The d shell of Gd is wide enough to take in part of the neighbours' states, so its weight in the filled states can be too high.", "These states are calculated without spin–orbit coupling, which would split Cs 5p and Gd 4f.", "The remaining notes are on the crystal's structure and ground state.", "Without a U, the gap in r²SCAN+rVV10 of a compound with moments on an open d shell can be several times too narrow.", "r²SCAN+rVV10 can choose the wrong magnetic order, or give one to a crystal that really has none."], "structure": {"cell": {"a": 4.063, "b": 15.219, "c": 10.741}, "sites": [["Cs", "4c", 0, 0.2629, 0.25], ["Gd", "4a", 0, 0, 0], ["Mn", "4c", 0, 0.5406, 0.25], ["S", "4c", 0, 0.9521, 0.25], ["S", "8f", 0, 0.3831, 0.5594]], "relaxed_in": "r²SCAN+rVV10", "starting_structure": "a calculated one from the Open Quantum Materials Database"}, "values": {"filled_shells": {"Cs 5p": {"electrons_per_atom": 6.0, "centre_eV": -7.95, "lower_mark_eV": -8.3, "upper_mark_eV": -7.7}, "Gd 5d": {"electrons_per_atom": 1.9, "centre_eV": null, "lower_mark_eV": null, "upper_mark_eV": -1.1}, "Gd 4f": {"electrons_per_atom": 7.1, "centre_eV": -4.3, "lower_mark_eV": -4.4, "upper_mark_eV": -4.2}, "Mn 3d": {"electrons_per_atom": 5.4, "centre_eV": -2.41, "lower_mark_eV": -3.7, "upper_mark_eV": -0.5}, "S 3p": {"electrons_per_atom": 4.9, "centre_eV": -2.21, "lower_mark_eV": -3.8, "upper_mark_eV": -0.7}}, "shares_within_0.3_eV_of_the_valence_band_top_percent": {"S 3p": 60, "Mn 3d": 33, "Gd 5d": 2, "Gd 4f": 1, "the rest": 5}, "shares_within_0.3_eV_of_the_conduction_band_bottom_percent": {"Mn 3d": 42, "Gd 5d": 32, "Gd 4f": 12, "S 3p": 7, "the rest": 8}, "shares_of_the_highest_filled_state_percent": {"S 3p": 64, "Mn 3d": 28, "Gd 5d": 2, "Gd 4f": 1, "the rest": 4}, "shares_of_the_lowest_empty_state_percent": {"Mn 3d": 43, "Gd 5d": 38, "Gd 4f": 8, "S 3p": 4, "the rest": 7}}, "ground_state": {"method": "r²SCAN+rVV10", "program": "our DFT code", "energy_above_hull_meV_per_atom": 0, "magnetic_order": "antiferromagnetic"}, "notes_on_the_results": {"notes": ["Part of Gd 5d lies far down, among the s bands, which pull its lower mark down to −11.9 eV, and can pull its centre too, which comes out at −3.61 eV, so neither is given as a value.", "The highest energy at which Cs 5p holds most of the states is −7.57 eV, and the next band begins 3.00 eV above that."]}, "run_times": {"this_property": ["Our DFT code, r²SCAN+rVV10 single point with density of states (24 atoms, 48 k-points, 336-point k-mesh for the density of states, spin-polarised): 4.8 min on 16 vCPUs (AMD EPYC)."]}}